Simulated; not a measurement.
{"title": "Zn dissolved in Mo₃Si", "series": ["Guests in Mo₃Si, between the sites", "Guests in Mo₃Si, on the Mo site", "Guests in Mo₃Si, on the Si site", "Zn in silicides, between the sites", "Zn in silicides, on a metal's site", "Zn in silicides, on a non-metal's site"], "method": "Plane-wave PAW DFT in our DFT code, in a neutral periodic cell of the ideal crystal, of fixed size, at 0 K, with no zero-point energy or spin–orbit coupling. The learned potential PET-MAD-S 1.6 proposed starting structures, and gives none of the values. r²SCAN relaxed them with quicker settings: a 2×2×2 k-mesh, a smearing of 0.2 eV, coarser grids, larger cores for a host's late metals, and plane waves that fade out around 390 eV. r²SCAN's energies are single points at those structures, on a 5×5×5 mesh (interpolated from a coarser one) with that cutoff at 450 eV and a search for lower electronic and magnetic states, and are extrapolated from a smearing of 0.1 eV to none. PBEsol, RPBE and optB86b-vdW gave single points on the coarse mesh, with spin only where r²SCAN has moments and with those structures stretched to each one's own lattice, and take r²SCAN's correction for the mesh.", "definitions": "A solution energy is that of putting one guest atom in the crystal, and is positive where that costs energy. The guest comes from hexagonal close-packed Zn. A removed host atom goes to a reservoir at either of two limits. Each is where the host meets that pure element (body-centred cubic Mo; diamond-cubic Si) or, if that comes first, where the other element's vacancies cost nothing. Each method has its own limits, which are named as in r²SCAN. These are outer bounds, which ignore antisites, the host's other compounds and any that the guest would form. A relaxation volume is by how much the defect would swell a free crystal, from the cell's pressure. The strain energy is roughly what that swelling would take off the solution energy, and hasn't been taken off. A route's highest saddle includes the making of any vacancy, and so is its activation energy in equilibrium, along its easiest direction. Routes and sites that aren't listed aren't compared, and may be lower.", "known_errors": "These solution energies haven't been checked against measurements. Interstitials' barriers in compounds haven't been checked against measurements. In compounds, activation energies were on average 51% off the measured ones, and 9 of 10 were too high. That misses our mark for the values. In tests, a final mesh 1.6 times as dense moved 9 solution energies by 0.03 eV on average (0.9% of their size, and 0.06 eV at most). Cells of twice the size moved 15 solution energies by 0.05 eV on average (1.4% of their size, and 0.19 eV at most). VASP in our DFT code's place moved 9 solution energies by 0.01 eV on average (0.3% of their size, and 0.03 eV at most).", "doubts": ["Some of these results are doubtful; see the notes after them."], "host": {"name": "Mo₃Si", "structure": "Cr₃Si type (A15)", "space_group": "Pm-3n (223)", "r²SCAN lattice constants, Å": [4.884, 4.884, 4.884], "r²SCAN bulk modulus, GPa": 264, "supercell": "128 sites, at least 13.81 Å from their images", "formation energy, eV per atom": {"r²SCAN": -0.33, "PBEsol": -0.37, "RPBE": -0.31, "optB86b-vdW": -0.31}, "r²SCAN mean Bader charges, e": {"Mo": 0.21, "Si": -0.62}, "r²SCAN chemical potentials, in eV from the pure elements'": {"Mo-rich": {"Mo": 0.0, "Si": -1.32}, "Si-rich": {"Mo": -0.44, "Si": 0.0}}}, "sites": {"on the Mo site": {"solution energy, eV": {"against pure Mo": {"r²SCAN": 1.92, "PBEsol": 1.93, "RPBE": 1.87, "optB86b-vdW": 1.89}, "Mo-rich": {"r²SCAN": 1.92, "PBEsol": 1.93, "RPBE": 1.87, "optB86b-vdW": 1.89}, "Si-rich": {"r²SCAN": 1.48, "PBEsol": 1.44, "RPBE": 1.46, "optB86b-vdW": 1.48}}, "agreement": "r²SCAN, PBEsol, RPBE and optB86b-vdW put its value against pure Mo from 1.87 to 1.93 eV, a spread of 3% of r²SCAN's value.", "in r²SCAN": {"guest's nearest atoms' distances, Å": {"Mo": [2.47, 2.47, 2.98, 2.98, 2.98, 2.98, 2.99, 2.99, 2.99, 2.99], "Si": [2.71, 2.71, 2.71, 2.71]}, "guest's Bader charge, e": 0.2, "guest's Bader volume, Å³": 11.4, "guest's moment, μB": 0.0, "relaxation volume, Å³": 0.0, "those distances in the perfect crystal, Å": {"Mo": [2.44, 2.44, 2.99, 2.99, 2.99, 2.99, 2.99, 2.99, 2.99, 2.99], "Si": [2.73, 2.73, 2.73, 2.73]}, "guest's distance from the site, Å": 0.0, "largest move of a host atom, Å": 0.03, "strain energy of the fixed cell, eV": 0.0, "atoms around the guest (x y z from it, Å)": "Mo -2.47 0.00 0.00; Mo 2.47 0.00 0.00; Si 1.22 -2.42 0.00; Si -1.22 0.00 -2.42; Si 1.22 2.42 0.00; Si -1.22 0.00 2.42; Mo -1.22 -2.43 -1.22; Mo -1.22 -2.43 1.23; Mo -1.22 2.43 -1.22; Mo -1.22 2.43 1.22; Mo 1.23 -1.22 -2.43; Mo 1.23 1.23 -2.43; Mo 1.23 -1.22 2.43; Mo 1.23 1.23 2.43"}}, "on the Si site": {"solution energy, eV": {"against pure Si": {"r²SCAN": 1.11, "PBEsol": 1.26, "RPBE": 1.15, "optB86b-vdW": 1.07}, "Mo-rich": {"r²SCAN": -0.21, "PBEsol": -0.22, "RPBE": -0.07, "optB86b-vdW": -0.15}, "Si-rich": {"r²SCAN": 1.11, "PBEsol": 1.26, "RPBE": 1.15, "optB86b-vdW": 1.07}}, "agreement": "r²SCAN, PBEsol, RPBE and optB86b-vdW put its value against pure Si from 1.07 to 1.26 eV, a spread of 17% of r²SCAN's value.", "in r²SCAN": {"guest's nearest atoms' distances, Å": {"Mo": [2.74, 2.74, 2.74, 2.74, 2.75, 2.75, 2.75, 2.75, 2.75, 2.75, 2.75, 2.75]}, "guest's Bader charge, e": -0.27, "guest's Bader volume, Å³": 12.4, "guest's moment, μB": 0.0, "relaxation volume, Å³": 1.3, "those distances in the perfect crystal, Å": {"Mo": [2.73, 2.73, 2.73, 2.73, 2.73, 2.73, 2.73, 2.73, 2.73, 2.73, 2.73, 2.73]}, "guest's distance from the site, Å": 0.0, "largest move of a host atom, Å": 0.02, "strain energy of the fixed cell, eV": 0.0, "atoms around the guest (x y z from it, Å)": "Mo 2.46 1.22 0.00; Mo -2.46 -1.22 0.00; Mo -2.46 1.22 0.00; Mo 2.46 -1.22 0.00; Mo 1.23 0.00 -2.46; Mo -1.23 0.00 2.46; Mo -1.23 0.00 -2.46; Mo 1.23 0.00 2.46; Mo 0.00 2.46 1.22; Mo 0.00 2.46 -1.22; Mo 0.00 -2.46 1.22; Mo 0.00 -2.46 -1.22"}}, "added, as an interstitial": {"solution energy, eV": {"r²SCAN": 6.07, "PBEsol": 5.99, "RPBE": 5.76, "optB86b-vdW": 5.8}, "agreement": "r²SCAN, PBEsol, RPBE and optB86b-vdW put it from 5.76 to 6.07 eV, a spread of 5% of r²SCAN's value.", "in r²SCAN": {"form": "The guest lies off the sites, 1.06 Å from the nearest. Empty or shared site: Mo (1.1 Å from the guest). An atom of Mo (2.8 Å from the guest) stands on a site of Si. An atom of Si lies off the sites, 2.08 Å from the guest.", "guest's nearest atoms' distances, Å": {"Si": [2.08, 2.18], "Mo": [2.43, 2.44, 2.57, 2.62]}, "guest's Bader charge, e": -0.77, "guest's Bader volume, Å³": 12.3, "guest's moment, μB": 0.0, "relaxation volume, Å³": 19.4, "atoms around the guest (x y z from it, Å)": "Si -0.02 -2.08 0.12; Si 1.40 1.67 -0.02; Mo -1.35 1.56 -1.29; Mo -1.37 1.60 1.23; Mo 2.32 -1.10 -0.01; Mo -2.38 -1.09 -0.08; Mo 1.19 0.18 -2.45; Mo 1.24 0.19 2.43; Mo -1.21 -1.05 2.32; Si -1.24 -1.05 -2.46", "strain energy of the fixed cell, eV": 0.17}}}, "compared": {"Mo-rich": {"lowest of these sites": {"r²SCAN": "Si site", "PBEsol": "Si site", "RPBE": "Si site", "optB86b-vdW": "Si site"}, "each route's highest saddle over the guest on its lowest site, eV": {"as an interstitial": {"r²SCAN": 7.36, "PBEsol": 7.3, "RPBE": 6.91, "optB86b-vdW": 7.01}, "by Mo vacancies": {"r²SCAN": 6.22, "PBEsol": 6.3, "RPBE": 5.67, "optB86b-vdW": 5.91}}, "lowest of these routes": {"r²SCAN": "by Mo vacancies", "PBEsol": "by Mo vacancies", "RPBE": "by Mo vacancies", "optB86b-vdW": "by Mo vacancies"}}, "Si-rich": {"lowest of these sites": {"r²SCAN": "Si site", "PBEsol": "Si site", "RPBE": "Si site", "optB86b-vdW": "Si site"}, "each route's highest saddle over the guest on its lowest site, eV": {"as an interstitial": {"r²SCAN": 6.03, "PBEsol": 5.82, "RPBE": 5.69, "optB86b-vdW": 5.79}, "by Mo vacancies": {"r²SCAN": 4.02, "PBEsol": 3.84, "RPBE": 3.63, "optB86b-vdW": 3.87}}, "lowest of these routes": {"r²SCAN": "by Mo vacancies", "PBEsol": "by Mo vacancies", "RPBE": "by Mo vacancies", "optB86b-vdW": "by Mo vacancies"}}}, "notes_on_the_results": {"doubts": ["The route by Mo vacancies has doubts, which its own record lists."]}, "run_times": ["r²SCAN relaxation of the perfect supercell, in our DFT code (128 atoms): 153 s on 16 vCPUs (Intel Xeon).", "r²SCAN single points at the full cutoff, on the fine mesh with a search for lower electronic states, and on the coarse mesh, in our DFT code, 9 runs (128 to 129 atoms): 39 to 59 s each on one H100.", "single points in PBEsol, RPBE, optB86b-vdW, in our DFT code, 4 runs (128 to 129 atoms): 12 to 37 s each on one H100.", "relaxations of a reference crystal or molecule in each functional, in our DFT code, 8 runs (1 to 8 atoms): 5 to 21 s each on 8 vCPUs (AMD EPYC).", "a search for single sites' forms with the learned potential PET-MAD-S 1.6, which only proposes structures, 2 runs (128 atoms): 146 to 152 s each on 4 vCPUs (AMD EPYC).", "r²SCAN relaxations of one site, in our DFT code, 2 runs (128 atoms): 127 to 187 s each on 8 vCPUs (AMD EPYC 9755).", "a search for forms and paths with the learned potential PET-MAD-S 1.6, which only proposes structures, 2 runs (129 atoms): 4,804 to 5,419 s each on 8 vCPUs (AMD EPYC).", "a stretch of the search for the lowest path, which is many r²SCAN relaxations and elastic bands, in our DFT code (129 atoms): 1,219 s on one H100."]}